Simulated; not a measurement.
{"formula": "Mn3Sn", "space_group": "P6_3/mmc", "property": "relaxed structure and ground state", "method": {"name": "r²SCANh", "program": "dft", "in_general": "The crystal is relaxed with density functional theory in a plane-wave PAW code, using r²SCANh, a hybrid of r²SCAN with a tenth of exact exchange, with spin. DFT starts from a learned potential's guess (PET-MAD or PET-OMat) where that lies near the starting structure, and from the starting structure too where the guess goes far. A few collinear magnetic orders are tried wherever a moment survives, and the relaxation keeps the starting symmetry unless such an order lowers it. All this is at 0 K, for perfectly ordered crystals, without zero-point energy, spin–orbit coupling, a Hubbard U or long-range dispersion forces. Here r²SCAN relaxes each crystal first and searches its magnetic orders. r²SCANh then relaxes it again on a coarser k-mesh, and its energy is corrected to the usual mesh by the change that r²SCAN shows between the two. That leaves an error of about 2 meV per atom in an insulator, and up to 20 in a metal. Where both functionals give a crystal no moments and a gap of over 0.15 eV, and r²SCAN shows that the coarser mesh displaces its structure, that is corrected in the same way.", "caveats": ["In a magnetic alloy or element, r²SCANh has several states of the d orbitals, and one of lower symmetry may lie below this one. In our tests in HSE06 one did in four of eight such metals, by 0.04 to 0.21 eV per atom. Opposed spins can themselves lower the symmetry and reach such a state, so the difference between the two orders may be off by as much.", "Real crystals have a little extra Mn on the Sn sites. This is the ideal Mn₃Sn."]}, "notes": ["In a magnetic alloy or element, r²SCANh has several states of the d orbitals, and one of lower symmetry may lie below this one. In our tests in HSE06 one did in four of eight such metals, by 0.04 to 0.21 eV per atom. Opposed spins can themselves lower the symmetry and reach such a state, so the difference between the two orders may be off by as much.", "r²SCANh began from r²SCAN's result, and ran on a coarser k-mesh. Its energy is corrected to the usual mesh by the change that r²SCAN shows between the two, which in a metal leaves it uncertain by 5 to 20 meV per atom."], "structure": {"cell": {"a": 5.88, "c": 4.743}, "sites": [["Mn", "6h", 0.8367, 0.6734, 0.25], ["Sn", "2c", "1/3", "2/3", 0.25]], "relaxed_in": "r²SCANh", "starting_structure": "a measured one from the Crystallography Open Database", "before_relaxation": {"space_group": "P6_3/mmc", "cell": {"a": 5.67, "c": 4.53}, "sites": [["Mn", "6h", 0.833, 0.666, 0.25], ["Sn", "2c", "1/3", "2/3", 0.25]]}}, "values": {"volume_Å3_per_atom": 17.75, "density_g_per_cm3": 6.63, "formation_energy_eV_per_atom": -0.046, "band_gap_eV": 0.0, "magnetic_order": "antiferromagnetic", "net_spin_moment_μB_per_formula_unit": 0.0, "largest_atomic_spin_moment_μB": 4.26}, "measured": ["Measured at an unlisted temperature: a = 5.670 Å and c = 4.530 Å (Transactions of the Metallurgical Society of AIME 242, 1661, 1968; COD 1522909). The relaxed volume is 12.6% larger. In the measured cell, the relaxed fractional coordinates put every atom within 0.04 Å of its measured place."], "notes_on_the_results": {"notes": ["Relaxed Mn₃Sn: space group P6_3/mmc, 8 atoms in the primitive cell, 17.75 Å³ per atom, 6.63 g/cm³", "Neighbours: Mn has 8 Mn (2 at 2.88, 4 at 2.90 and 2 at 3.00 Å) and 4 Sn at 2.94 Å [anticuboctahedron]. Sn has 12 Mn at 2.94 Å [anticuboctahedron].", "DFT ends in this structure both from the starting structure and from a learned potential's guess. Those two relaxations were in r²SCAN, from whose result r²SCANh went on.", "Formation energy: −0.046 eV per atom, from antiferromagnetic δ-Mn (space group Im-3m, not its usual form) and grey Sn (space group Fd-3m).", "Magnetism: undecided, since the lowest states are too close to rank with confidence. One has a net moment of 3.9 μB per formula unit, and the results here are for another, which is antiferromagnetic, with no net moment. That doubt is from r²SCAN's search. Spins are opposed in 2/3 of the Mn–Mn pairs at 2.88 Å and in 2/3 at 2.90 Å. The moments within atomic spheres, whose radii are about 0.4 of each atom's shortest bond and so grow with it, are Mn ±4.26 and ±4.17 μB. r²SCAN searched the magnetic orders from 13 collinear starts, and its best with opposed spins was then relaxed in r²SCANh, as were parallel spins. In r²SCANh it lies 29 meV per Mn below them, give or take 27 on these k-meshes. In r²SCAN itself, the best order with opposed spins lies 32 meV per Mn below parallel spins.", "This order strains the crystal by up to 0.6% and shifts atoms by up to 0.08 Å, which is averaged out in the structure above.", "r²SCAN had relaxed the crystal to 16.61 Å³ per atom.", "Band gap (r²SCANh): none, so it is a metal."]}, "run_times": {"this_calculation": ["r²SCAN single point, 13 runs (spin-polarised): from 28 s (8 atoms, 80 k-points) to 3.3 min (8 atoms, 150 k-points) on 4 vCPUs, summing to 20 min.", "r²SCAN single point, 12 runs (spin-polarised): from 16 s (16 atoms, 144 k-points, light settings) to 1.8 min (8 atoms, 1,100 k-points) on 16 vCPUs, summing to 9.0 min.", "r²SCAN relaxation, 5 runs (spin-polarised): from 29 s (8 atoms, 392 k-points, 4 steps) to 4.1 min (16 atoms, 150 k-points, 6 steps) on 16 vCPUs, summing to 9.1 min.", "r²SCAN relaxation (8 atoms, 150 k-points, spin-polarised, 4 steps): 1.7 min on 4 vCPUs (Intel Xeon).", "r²SCANh single point, 2 runs (16 atoms, 108 k-points, spin-polarised): 11 min each on 32 vCPUs (Intel Xeon).", "r²SCANh single point, 2 runs (8 atoms, 6×6×6 k-mesh, spin-polarised): 2.4 to 6.1 min each on 16 vCPUs (Intel Xeon).", "r²SCANh relaxation (16 atoms, 108 k-points, spin-polarised, 7 steps): 41 min on 32 vCPUs (AMD EPYC).", "r²SCANh relaxation (8 atoms, 6×6×6 k-mesh, spin-polarised, 6 steps): 6.6 min on 16 vCPUs (AMD EPYC).", "Together these used 44 vCPU-hours."]}}